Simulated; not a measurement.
{"formula": "KSc2InS4", "space_group": "P-6m2", "property": "orbital make-up of the electronic states", "method": {"name": "r²SCAN, with Löwdin's projections of the states", "program": "our DFT code", "known_error": "In our tests on 61 crystals, our DFT code and VASP agreed within 0.05 eV on a centre and 1 point on a share nine times in ten, but another choice of orbitals often changes a share by 10 to 60% of itself, and typically moves a centre by 0.1 eV, or by 0.3 for an early metal's d and 0.7 for a metal's p."}, "notes": ["Our DFT code projects the states on free atoms' orbitals, made orthogonal by Löwdin's method, and our own script averages over energy, so counts and shares are approximate.", "A shell's centre is the mean energy of the middle 80% of its filled states, over all its element's atoms, and its marks are the means around their 10% and 90% points. Its count includes its share of the bonds, so a formally empty shell has one too.", "Energies are from the valence-band top, and states are counted down to −17 eV. A shell may have gaps between its marks, so its centre is a mean and needn't be a level. Weight in a distant band can pull a mark far out, and the centre too.", "The shares of the highest filled and the lowest empty state are means over any states that are degenerate with them. Those within 0.3 eV can differ, since a flatter band nearby can outweigh that state.", "The rest of the states lies in shells that aren't named, such as most elements' outer s, or in no orbital, as between the atoms. Most metals' empty p shells aren't projected on, so their neighbours' counts and shares take in part of that weight.", "The d shell of Sc is wide enough to take in part of the neighbours' states, so its weight in the filled states can be too high.", "These states are calculated without spin–orbit coupling, which would split In 5p.", "The remaining notes are on the crystal's structure and ground state.", "The gap in r²SCAN is typically 20 to 30% too narrow, by our tests."], "structure": {"cell": {"a": 3.782, "c": 14.712}, "sites": [["K", "1a", 0, 0, 0], ["Sc", "2h", "1/3", "2/3", 0.2485], ["In", "1f", "2/3", "1/3", 0.5], ["S", "2g", 0, 0, 0.3454], ["S", "2i", "2/3", "1/3", 0.1524]], "relaxed_in": "r²SCAN", "starting_structure": "a calculated one from the Open Quantum Materials Database"}, "values": {"filled_shells": {"K 3p": {"electrons_per_atom": 6.0, "centre_eV": -14.08, "lower_mark_eV": -14.3, "upper_mark_eV": -13.7}, "Sc 3d": {"electrons_per_atom": 1.6, "centre_eV": null, "lower_mark_eV": null, "upper_mark_eV": -1.5}, "In 5s": {"electrons_per_atom": 1.8, "centre_eV": -3.02, "lower_mark_eV": -5.7, "upper_mark_eV": -0.7}, "In 5p": {"electrons_per_atom": 1.0, "centre_eV": null, "lower_mark_eV": null, "upper_mark_eV": -2.0}, "S 3p": {"electrons_per_atom": 4.9, "centre_eV": -2.67, "lower_mark_eV": -4.2, "upper_mark_eV": -1.3}}, "shares_within_0.3_eV_of_the_valence_band_top_percent": {"S 3p": 66, "In 5s": 21, "Sc 3d": 7, "the rest": 6}, "shares_within_0.3_eV_of_the_conduction_band_bottom_percent": {"Sc 3d": 47, "In 5p": 34, "S 3p": 9, "In 5s": 1, "the rest": 10}, "shares_of_the_highest_filled_state_percent": {"S 3p": 71, "In 5s": 21, "Sc 3d": 2, "the rest": 6}, "shares_of_the_lowest_empty_state_percent": {"Sc 3d": 58, "In 5p": 24, "S 3p": 6, "the rest": 12}}, "ground_state": {"method": "r²SCAN", "program": "our DFT code", "energy_above_hull_meV_per_atom": 35, "magnetic_order": "none"}, "notes_on_the_results": {"notes": ["Part of Sc 3d lies far down, among the s bands, which pull its lower mark down to −9.6 eV, and can pull its centre too, which comes out at −3.15 eV, so neither is given as a value.", "Part of In 5p lies far down, among the s bands, which pull its lower mark down to −12.6 eV, and can pull its centre too, which comes out at −5.12 eV, so neither is given as a value.", "The highest energy at which K 3p holds most of the states is −13.88 eV, and the next band begins 0.50 eV above that."]}, "run_times": {"this_property": ["Our DFT code, r²SCAN single point with density of states (8 atoms, 192 k-points, 1,156-point k-mesh for the density of states): 16 s on 16 vCPUs (Intel Xeon)."]}}